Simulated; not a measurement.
{"formula": "Li2Pb3Se4", "space_group": "C2/m", "property": "spin–orbit splittings at the band edges", "method": {"name": "r²SCAN with spin–orbit coupling", "program": "dft", "known_error": "In our tests on 11 semiconductors with no atom heavier than tellurium, r²SCAN's split-off energies were typically 5% under the measured ones (in Carrier and Wei, arXiv:cond-mat/0403409), while its gaps are usually too narrow, and its spin splittings have had only one test against measurement (Sakano et al., arXiv:1205.3005)."}, "notes": ["The bands, and so the gap, were made self-consistent with spin–orbit coupling, with no atom moved.", "The crystal has an inversion, which with time reversal keeps every level twofold, so no band's spins are split.", "Coordinates of k are in the reciprocal axes of the conventional cell.", "The remaining notes are on the crystal's structure and ground state.", "Without spin–orbit coupling, the gap in r²SCAN+rVV10 of a compound of Pb, Bi or Po can be far wider than the real one, as it is in PbTe and Bi₂Te₃.", "With spin–orbit coupling a gap in r²SCAN+rVV10 is usually too narrow, so it needn't be nearer the real one than the gap without."], "structure": {"cell": {"a": 13.894, "b": 4.272, "c": 9.557, "beta": 127.44}, "sites": [["Li", "4i", 0.3134, 0, 0.6334], ["Pb", "2a", 0, 0, 0], ["Pb", "4i", 0.3852, 0, 0.2603], ["Se", "4i", 0.0854, 0, 0.3787], ["Se", "4i", 0.3138, 0, 0.9058]], "relaxed_in": "r²SCAN+rVV10", "starting_structure": "a calculated one from the Alexandria database"}, "values": {"r²SCAN_gap_without_the_coupling_eV": 1.35, "r²SCAN_gap_with_the_coupling_eV": 0.93, "valence_top_at": "near k = (0, 0.28, 0.5)", "conduction_bottom_at": "near k = (1, 0, −0.42)", "valence_spin_splitting_meV": 0, "valence_spin_splitting_coefficient_α_eV_Å": 0, "conduction_spin_splitting_meV": 0, "conduction_spin_splitting_coefficient_α_eV_Å": 0}, "ground_state": {"method": "r²SCAN+rVV10", "program": "dft", "energy_above_hull_meV_per_atom": 51, "magnetic_order": "none"}, "notes_on_the_results": {"notes": ["Without the coupling, neither edge is a threefold level that lies clear of the other bands, so no split-off energy is given."]}, "run_times": {"this_property": ["r²SCAN single point, 2 runs (9 atoms): 12 s (48 k-points) and 21 s (200 k-points) on 4 vCPUs (Intel Xeon).", "r²SCAN single point with band energies, 4 runs (9 atoms, 48 k-points): from 15 s (bands at 19 k-points) to 31 s (bands at 88 k-points) on 4 vCPUs (Intel Xeon), summing to 85 s.", "r²SCAN+SOC single point with band energies (9 atoms, 48 k-points, with a search for the band edges over many further k-points): 10 s on 16 vCPUs (Intel Xeon).", "Together these used 11 vCPU-minutes."]}}